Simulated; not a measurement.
{"formula": "FeIr3", "space_group": "Imm2", "property": "plasma frequency and Fermi velocity", "method": {"name": "r²SCAN", "program": "The DFT code and BoltzTraP2 26.3.1", "known_error": "In our tests on 28 metals, its plasma frequencies missed the measured ones by 13% in the median and were mostly too high, most of all in the magnets Fe and FeSn, at 1.7 and 2.6 times the measured."}, "notes": ["BoltzTraP2 interpolated the bands from 318 irreducible k-points. The sums over the Fermi surface are at 300 K, without spin–orbit coupling. The plasma frequency is Drude's, unscreened. All electrons are taken to have one mean free path λ, which isn't calculated. Correlations that make electrons heavier are left out.", "These are the figures of the magnetic order that is given, and can change much with that order.", "The remaining notes are on the crystal's structure and ground state.", "r²SCAN puts the magnetic metals Cr, Fe and Co too low in energy beside many of their compounds, so one that has been made can seem unstable, most of all where that element is among its competing phases.", "A non-collinear magnetic order, of which none was calculated, may be lower.", "r²SCAN can give a metal moments that are too large, or that the real one lacks, and can choose the wrong order."], "structure": {"cell": {"a": 2.718, "b": 8.65, "c": 4.703}, "sites": [["Fe", "2a", 0, 0, 0], ["Ir", "2b", 0, 0.5, 0.0025], ["Ir", "4d", 0, 0.2494, 0.6763]], "relaxed_in": "r²SCAN", "starting_structure": "a calculated one from the Alexandria database"}, "values": {"plasma_frequency_eV": 5.38, "rms_fermi_velocity_1e5_m_per_s": 4.96, "resistivity_times_mean_free_path_1e-16_ohm_m2": 9.03, "lowest_plasma_frequency_eV": 3.5, "highest_plasma_frequency_eV": 7.08, "resistivity_times_mean_free_path_along_best_axis_1e-16_ohm_m2": 5.67, "resistivity_times_mean_free_path_along_worst_axis_1e-16_ohm_m2": 17.2}, "ground_state": {"method": "r²SCAN", "program": "dft", "energy_above_hull_meV_per_atom": 1, "magnetic_order": "antiferromagnetic"}, "notes_on_the_results": {"notes": ["The plasma frequency is 7.08 eV along a, 4.95 along c and 3.50 along b, with a root mean square of 5.38. On their own k-mesh, these sums have 0.62 states per eV and atom at the Fermi level.", "The resistivity times λ is 5.67 × 10⁻¹⁶ Ω m² along a, 10.2 along c and 17.2 along b, with a harmonic mean of 9.03."]}, "run_times": {"this_property": ["r²SCAN single point with band energies, 3 runs (8 atoms, 1,920 k-points, spin-polarised): from 34 s (bands at 132 k-points) to 46 s (bands at 320 k-points) on 16 vCPUs (AMD EPYC), summing to 1.9 min.", "BoltzTraP2, band interpolation and Boltzmann transport, 2 runs (8 atoms): 15 s (22 bands, 132 irreducible k-points) and 18 s (24 bands, 318 irreducible k-points) on 4 vCPUs (AMD EPYC).", "Together these used 33 vCPU-minutes."]}}